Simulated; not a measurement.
{"formula": "Sr5YIn6", "space_group": "Immm", "property": "Bader charges", "method": {"name": "r²SCAN, with Bader's analysis of the density", "program": "our DFT code", "known_error": "In our tests on over 100 crystals, our DFT code's and VASP's mean charges of an element differed by 0.01 e in the median, and by about 0.3 e at most, in perchlorates, where our DFT code's match a calculation with all the electrons."}, "notes": ["Sites are numbered by element in the order of the structure's list, and are given only where an element's atoms differ by 0.05 e or more.", "A Bader charge is not an oxidation state: in a salt it's usually smaller, and in an alloy it also counts how the atoms share the space.", "Our own script averages the atoms' charges, and gives any maximum of the density on a bond between two like atoms of a non-metal or metalloid to those atoms.", "Electrons between the atoms, as in an electride, count as an atom's unless the density has a maximum there."], "structure": {"cell": {"a": 5.734, "b": 7.793, "c": 17.188}, "sites": [["Sr", "2a", 0, 0, 0], ["Sr", "4i", 0, 0, 0.3169], ["Sr", "4j", 0.5, 0, 0.159], ["Y", "2d", 0.5, 0, 0.5], ["In", "4h", 0, 0.2085, 0.5], ["In", "8l", 0, 0.2793, 0.1581]], "relaxed_in": "r²SCAN", "starting_structure": "a calculated one from the Alexandria database"}, "values": {"mean_charges_e": {"Sr": 1.27, "Y": 1.46, "In": -1.3}, "charges_of_unlike_sites_e": {"In1": -1.18, "In2": -1.36}, "mean_basin_volumes_Å3": {"Sr": 21.9, "Y": 19.4, "In": 42.6}}, "ground_state": {"method": "r²SCAN", "program": "our DFT code", "energy_above_hull_meV_per_atom": 22, "magnetic_order": "none"}, "run_times": {"this_property": ["Our DFT code, r²SCAN single point with Bader charges (12 atoms, 240 k-points): 13 s on 16 vCPUs (AMD EPYC)."]}}